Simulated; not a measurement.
{"title": "NH₃(g) + H* → NH₂* + H₂(g), at a surface Si atom at a step's edge on H-covered 4H-SiC(000-1) with bilayer steps", "sort": "exchange with a surface group", "process": "epitaxy on 4H-SiC from the vapour, or its doping, pretreatment or contamination", "equation": "NH₃(g) + H* → NH₂* + H₂(g)", "surface": "H-covered 4H-SiC(000-1) with bilayer steps: the face that ends in C, with a strip of the top bilayer, four zigzag chains wide, that runs along ⟨11-20⟩ and repeats every eight. The slab is two atomic layers thinner between the strips. The site is at the edge that ends in atoms with one dangling bond each. At the other edge, a top atom of Si is bonded to the lower terrace, and one of C bears two H. The terraces are far narrower than an off-axis wafer's, and only one of the polytype's two sorts of bilayer is on top. Each dangling bond bears H. The site is a surface Si atom at a step's edge. In the equation, * marks a group on the surface.", "molecules": ["ammonia"], "series": [{"series": "exchange with a surface group, as the face changes (reaction: NH₃(g) + H* → NH₂* + H₂(g); crystal: 4H-SiC; cover of the other sites: H)", "what_changes": "the face", "here": "(000-1) with bilayer steps, at a surface Si atom at a step's edge"}, {"series": "exchange with a surface group, as the reaction changes (crystal: 4H-SiC; face: (000-1) with bilayer steps; cover of the other sites: H; at a surface Si atom at a step's edge)", "what_changes": "the reaction", "here": "NH₃(g) + H* → NH₂* + H₂(g)"}], "method": {"slab": "The slab has 6 atomic layers, and was built at the bulk's r²SCAN+rVV10 lattice constants. Its lowest two layers are held, as is the underside's ending of H. The top's reconstruction and cover were chosen, and weren't tested against others. For this record DFT relaxed all but the 96 held atoms of the slab's 232 (Si₈₀C₈₀H₇₂), in a periodic cell of 12.30 by 21.30 Å at 90° (2.62 nm²) that is 22.5 Å high.", "dft": "Plane-wave PAW DFT in our DFT code, with a cutoff of 510 eV (around which the plane waves fade out), the single k-point (0.25, 0.25), Gaussian smearing of 0.02 eV and a dipole correction. Each gas is one molecule in a box, at the same cutoff. Structures were converged on r²SCAN+rVV10's own forces, to 0.03 eV/Å unless a doubt says otherwise, by our optimiser, in which a learned potential only chooses the next point. Each energy is then a single point with a search for lower electronic states, magnetic ones included. The values in HSE06-D3(BJ), rev-vdW-DF2, RPBE and ωB97M-V are such single points on r²SCAN+rVV10's structures, and not those methods' own minima or saddles. RPBE has no dispersion term, so can put a state that dispersion binds, as it does a large adsorbed molecule, far too high.", "search": "Paths were searched with the potential PET-MAD (PET-MAD-S 1.6, learned from r²SCAN without spin), with D3(BJ) added. From 1 choice of reacting atoms it relaxed 109 poses with the bonds half made, tried to climb from 17 of them to saddles, and drove the bonds from 10 other starts, and found 17 paths, repeats included. One of the lowest paths was then tried in DFT. Each saddle has a negative curvature in DFT, and was followed down on both sides. A lower path, or another reaction altogether, may exist. Any barrier between the gas and the path's start wasn't searched for in DFT.", "clusters": "A value “on a cluster” is the slab's in ωB97M-V, plus the named method's less ωB97M-V's on C3H13NSi, which is cut from each structure around the reacting atoms, with H on its 7 cut bonds. A gas is its own cluster. Those runs are our DFT code's, all-electron and scalar-relativistic, with the functionals in x2c-TZVPPall with added diffuse functions, and with no counterpoise correction. CCSD(T) is on restricted Hartree–Fock orbitals, with a frozen core and frozen natural orbitals, in x2c-TZVPPall, and MP2 adds the step to x2c-QZVPPall with diffuse functions, without extrapolating. Whatever the cluster leaves out, such as most of a molecule's binding by dispersion, stays the hybrid's. As a test of the cut, the change from r²SCAN+rVV10 to ωB97M-V in the barrier differs by 0.03 eV between cluster and slab, or 1% of that value.", "zero_point_terms": "They are harmonic, from the vibrations of 11 atoms at and around the reacting bonds, with all the others held. Each is for r²SCAN+rVV10's own states, and needn't suit a method whose value is between others.", "warnings": "The optimiser's points go through the program's interface for dynamics, which can warn of a trajectory's energy whenever the search jumps to an unrelated structure. A real change of electronic state at a given structure shows against its single point, and is then listed as a doubt."}, "known_errors": ["This sort of step hasn't been checked against measurements. Where 17 of our saddles' energies from the gas were set against experiments, mostly for small molecules on silicon and metals, r²SCAN+rVV10 was off by 0.38 eV on average (70% of their mean size), and too low in 16. On the same structures the error was 0.30 eV (55%) in rev-vdW-DF2, 0.28 eV (51%) in RPBE.", "In 94 random steps of this kind, a second search with two to four times the tries found a path more than 0.1 eV lower, or one with no barrier, in 6, where barriers averaged 1.0 eV. Six slower ones hadn't ended, and neither search can find a mechanism that wasn't among its routes.", "On our structures, mostly of non-metals, VASP's single points repeated 133 of r²SCAN+rVV10's barriers to 0.008 eV on average (1% of their mean size), and 159 reaction energies to 0.012 eV (1%). A finer k-mesh moved such values by under 0.01 eV on average (under 1%), and by 0.17 eV at most.", "Energies are electronic ones, extrapolated to no smearing, with no zero-point, thermal or entropy terms and no spin–orbit coupling. They hold for this slab and coverage, and the slab's size wasn't varied for this case."], "reacting_bonds": {"site_and_mechanism": "the two bonds swap partners", "bonds_to_form": ["N233–Si19", "H234–H231"], "bonds_to_break": ["N233–H234", "Si19–H231"]}, "outcome": "One saddle was found on the path.", "values": [{"quantity": "barrier", "definition": "The energy of the saddle less that of the adsorbed complex. The path itself starts 0.05 eV above the latter, and no barrier between those two was calculated.", "eV": {"r²SCAN+rVV10": 2.56, "CCSD(T) on a cluster": 2.84, "HSE06-D3(BJ)": 2.61, "rev-vdW-DF2": 2.5, "RPBE": 2.71, "ωB97M-V": 2.77}, "agreement": "The slab's 4 methods with dispersion span 0.27 eV, or 11% of r²SCAN+rVV10's value.", "zero_point_term_to_add_eV": {"r²SCAN+rVV10": -0.13}}, {"quantity": "saddle's energy from the gas", "definition": "The energy of the saddle less that of the reactants apart. It's negative where the saddle lies below the gas's level.", "eV": {"r²SCAN+rVV10": 2.34, "CCSD(T) on a cluster": 2.6, "HSE06-D3(BJ)": 2.37, "rev-vdW-DF2": 2.29, "RPBE": 2.74, "ωB97M-V": 2.53}, "agreement": "The slab's 4 methods with dispersion agree on the sign, and span 0.24 eV, or 10% of r²SCAN+rVV10's value. RPBE, without dispersion, has the same sign as r²SCAN+rVV10.", "zero_point_term_to_add_eV": {"r²SCAN+rVV10": -0.09}}, {"quantity": "reverse barrier", "definition": "The energy of the saddle less that of the path's end.", "eV": {"r²SCAN+rVV10": 2.77, "CCSD(T) on a cluster": 3.04, "HSE06-D3(BJ)": 2.76, "rev-vdW-DF2": 2.69, "RPBE": 2.71, "ωB97M-V": 2.97}, "agreement": "The slab's 4 methods with dispersion span 0.28 eV, or 10% of r²SCAN+rVV10's value.", "zero_point_term_to_add_eV": {"r²SCAN+rVV10": 0.04}}, {"quantity": "largest rise", "definition": "Each method's own largest rise from one state to a later one, between the reactants and the products, among the states that it calculated. In r²SCAN+rVV10 it's from the adsorbed complex to the saddle.", "eV": {"r²SCAN+rVV10": 2.56, "CCSD(T) on a cluster": 2.84, "HSE06-D3(BJ)": 2.61, "rev-vdW-DF2": 2.5, "RPBE": 2.74, "ωB97M-V": 2.77}, "agreement": "The slab's 4 methods with dispersion span 0.27 eV, or 11% of r²SCAN+rVV10's value.", "zero_point_term_to_add_eV": {"r²SCAN+rVV10": -0.13}}, {"quantity": "adsorption energy", "definition": "The energy of the adsorbed complex less that of the reactants apart. It's negative where the gas binds, before it reacts. Only places near the reacting sites were searched.", "eV": {"r²SCAN+rVV10": -0.21, "CCSD(T) on a cluster": -0.24, "HSE06-D3(BJ)": -0.24, "rev-vdW-DF2": -0.21, "RPBE": 0.03, "ωB97M-V": -0.23}, "agreement": "The slab's 4 methods with dispersion agree on the sign, and span 0.03 eV, or 14% of r²SCAN+rVV10's value.", "zero_point_term_to_add_eV": {"r²SCAN+rVV10": 0.04}}, {"quantity": "reaction energy", "definition": "The energy of the products apart less that of the reactants apart. It's negative where the step releases energy. The surface after was relaxed from this path's end, and may not be in its lowest form.", "eV": {"r²SCAN+rVV10": -0.38, "CCSD(T) on a cluster": -0.37, "HSE06-D3(BJ)": -0.3, "rev-vdW-DF2": -0.34, "RPBE": 0.0, "ωB97M-V": -0.37}, "agreement": "The slab's 4 methods with dispersion agree on the sign, and span 0.08 eV, or 21% of r²SCAN+rVV10's value.", "zero_point_term_to_add_eV": {"r²SCAN+rVV10": -0.17}}, {"quantity": "reaction energy before anything leaves", "definition": "The energy of the path's end less that of the reactants apart.", "eV": {"r²SCAN+rVV10": -0.43, "CCSD(T) on a cluster": -0.44, "HSE06-D3(BJ)": -0.38, "rev-vdW-DF2": -0.4, "RPBE": 0.03, "ωB97M-V": -0.44}, "agreement": "The slab's 4 methods with dispersion agree on the sign, and span 0.06 eV, or 14% of r²SCAN+rVV10's value.", "zero_point_term_to_add_eV": {"r²SCAN+rVV10": -0.12}}, {"quantity": "desorption energy of what leaves", "definition": "The energy of the products apart less that of the path's end. It includes the surface's relaxation afterwards, and no barrier to it was searched for.", "eV": {"r²SCAN+rVV10": 0.05, "CCSD(T) on a cluster": 0.07, "HSE06-D3(BJ)": 0.08, "rev-vdW-DF2": 0.06, "RPBE": -0.03, "ωB97M-V": 0.07}, "agreement": "The slab's 4 methods with dispersion agree on the sign, and span 0.03 eV.", "zero_point_term_to_add_eV": {"r²SCAN+rVV10": -0.05}}], "rate_constants": {"about": "log₁₀ of rates in s⁻¹ over one saddle at one site, by harmonic transition-state theory. Each takes its method's energies, and r²SCAN+rVV10's quantum vibrations of the atoms that the zero-point terms cover, with those under 50 cm⁻¹ raised to that. The spread is that of the methods with dispersion. It isn't the whole error, since tunnelling, other paths, anharmonic motion and the other atoms' entropy are left out. None is given where a barrier is too low for the theory, or from a molecule that the method binds by under 3kT. They haven't been checked against measurements, and aren't rates of growth or etching.", "tables": [{"of": "From the gas over the saddle. It's for a free site and an ideal gas at 1 Torr, and holds while adsorbed molecules mostly desorb again. None is given where they would mostly fill the site.", "rates": [{"celsius": 1100, "log10_per_second": {"r²SCAN+rVV10": -4.6, "CCSD(T) on a cluster": -5.5, "HSE06-D3(BJ)": -4.7, "rev-vdW-DF2": -4.4, "RPBE": -6.0, "ωB97M-V": -5.3}, "spread_in_decades": 1.1}, {"celsius": 1350, "log10_per_second": {"r²SCAN+rVV10": -3.1, "CCSD(T) on a cluster": -4.0, "HSE06-D3(BJ)": -3.2, "rev-vdW-DF2": -3.0, "RPBE": -4.4, "ωB97M-V": -3.7}, "spread_in_decades": 1.0}, {"celsius": 1600, "log10_per_second": {"r²SCAN+rVV10": -2.1, "CCSD(T) on a cluster": -2.8, "HSE06-D3(BJ)": -2.2, "rev-vdW-DF2": -2.0, "RPBE": -3.2, "ωB97M-V": -2.6}, "spread_in_decades": 0.8}]}]}, "states": {"about": "All of these are r²SCAN+rVV10's, unless a key names another method. An atom's number is its place in the cell, and a bonded neighbour is any atom within about 1.3 times the sum of the covalent radii, which at a saddle can be a mere contact. Energies count from the surface before the step, with any arriving gas far away. An imaginary wavenumber is from DFT's curvature along a direction that the optimiser's model gave, so its size is a lower limit. Stiff vibrations are the harmonic ones above 1300 cm⁻¹, of the atoms around the reacting bonds alone. A slab's gap and edges are those of the whole thin slab at its k-points, surface states and underside included, so they aren't the material's own. Those points omit Γ, so they can overstate even the slab's gap, and serve only to compare states. Where a molecule has no bound empty level, its LUMO is a state of its box. The dipole is the whole cell's, and is positive where its positive end is on top.", "in_order": [{"state": "the surface before the step", "is": "a minimum", "lengths_Å": {"Si19–H231": 1.5}, "stiff_vibrations_per_cm": [2134, 3007, 3008], "bonded_neighbours_Å": {"Si19": "H231 1.50, C3 1.87, C2 1.87, C47 1.88", "H231": "Si19 1.50"}, "bader_charges_e": {"Si19": 2.88, "H231": -0.71}, "gap_eV": {"r²SCAN+rVV10": 3.29, "HSE06-D3(BJ)": 3.9}, "band_edges_from_the_vacuum_eV": {"r²SCAN+rVV10": {"highest_filled": -4.54, "lowest_empty": -1.25}, "HSE06-D3(BJ)": {"highest_filled": -4.94, "lowest_empty": -1.04}}, "dipole_e_Å": 2.49}, {"state": "the arriving gas", "is": "a molecule of NH₃", "lengths_Å": {"N233–H234": 1.01}, "stiff_vibrations_per_cm": [1670, 1671, 3473, 3592, 3595], "bonded_neighbours_Å": {"N233": "H234 1.01, H235 1.01, H236 1.01", "H234": "N233 1.01"}, "bader_charges_e": {"N233": -1.05, "H234": 0.35}, "homo_lumo_gap_eV": {"r²SCAN+rVV10": 6.23, "HSE06-D3(BJ)": 6.76}}, {"state": "the adsorbed complex", "is": "a minimum off the path, the lowest that was found with the gas whole, which may lie at another site", "energy_eV": -0.21, "lengths_Å": {"N233–H234": 1.02, "N233–H224": 2.64, "H236–H232": 2.32}, "stiff_vibrations_per_cm": [1665, 1667, 2116, 3006, 3008, 3444, 3555, 3574], "bonded_neighbours_Å": {"H224": "C42 1.10", "H232": "Si18 1.50", "N233": "H235 1.01, H234 1.02, H236 1.02", "H234": "N233 1.02", "H236": "N233 1.02"}, "bader_charges_e": {"H224": 0.02, "H232": -0.72, "N233": -1.07, "H234": 0.36, "H236": 0.36, "sum over the atoms from the gas": 0.0}, "gap_eV": {"r²SCAN+rVV10": 3.29, "HSE06-D3(BJ)": 3.89}, "dipole_e_Å": 2.64}, {"state": "the path's start", "is": "a minimum", "energy_eV": -0.17, "lengths_Å": {"N233–Si19": 3.6, "H234–H231": 2.16, "N233–H234": 1.01, "Si19–H231": 1.5}}, {"state": "the saddle", "is": "a saddle", "energy_eV": 2.34, "lengths_Å": {"N233–Si19": 1.96, "H234–H231": 0.9, "N233–H234": 1.42, "Si19–H231": 1.87}, "angles_deg": {"H234–N233–Si19": 66, "H231–Si19–N233": 71, "N233–H234–H231": 144, "Si19–H231–H234": 79}, "imaginary_wavenumber_per_cm": 1043, "stiff_vibrations_per_cm": [1306, 1443, 1587, 2470, 3013, 3014, 3487, 3595], "bonded_neighbours_Å": {"Si19": "C3 1.86, C2 1.86, C47 2.02, H231 1.87, H234 1.90, N233 1.96", "H231": "H234 0.90, Si19 1.87", "N233": "H236 1.01, H235 1.01, Si19 1.96", "H234": "H231 0.90, Si19 1.90"}, "bader_charges_e": {"Si19": 2.89, "H231": -0.42, "N233": -1.38, "H234": 0.3}, "gap_eV": {"r²SCAN+rVV10": 3.29, "HSE06-D3(BJ)": 3.9}, "dipole_e_Å": 2.66}, {"state": "the path's end", "is": "a minimum", "energy_eV": -0.43, "lengths_Å": {"N233–Si19": 1.72, "H234–H231": 0.74, "N233–H234": 3.48, "Si19–H231": 4.78}, "stiff_vibrations_per_cm": [1562, 3008, 3008, 3570, 3667, 4395], "bonded_neighbours_Å": {"Si19": "N233 1.72, C2 1.86, C3 1.86, C47 1.91", "H231": "H234 0.74", "N233": "H235 1.01, H236 1.01, Si19 1.72", "H234": "H231 0.74"}, "bader_charges_e": {"Si19": 3.0, "H231": -0.01, "N233": -1.57, "H234": 0.0}, "gap_eV": {"r²SCAN+rVV10": 3.29, "HSE06-D3(BJ)": 3.9}, "dipole_e_Å": 2.51}, {"state": "the surface after the step", "is": "a minimum", "lengths_Å": {"N233–Si19": 1.72}, "stiff_vibrations_per_cm": [1561, 3008, 3009, 3568, 3667], "bonded_neighbours_Å": {"Si19": "N233 1.72, C3 1.86, C2 1.86, C47 1.91", "N233": "H236 1.01, H235 1.01, Si19 1.72"}, "bader_charges_e": {"Si19": 3.0, "N233": -1.57}, "gap_eV": {"r²SCAN+rVV10": 3.29, "HSE06-D3(BJ)": 3.9}, "band_edges_from_the_vacuum_eV": {"r²SCAN+rVV10": {"highest_filled": -4.53, "lowest_empty": -1.24}, "HSE06-D3(BJ)": {"highest_filled": -4.93, "lowest_empty": -1.04}}, "dipole_e_Å": 2.51}, {"state": "the leaving gas", "is": "a molecule of H₂", "lengths_Å": {"H234–H231": 0.74}, "stiff_vibrations_per_cm": [4431], "bonded_neighbours_Å": {"H231": "H234 0.74", "H234": "H231 0.74"}, "bader_charges_e": {"H231": 0.0, "H234": 0.0}, "homo_lumo_gap_eV": {"r²SCAN+rVV10": 10.91, "HSE06-D3(BJ)": 11.48}}]}, "structures": {"about": "Positions in Å of the reacting groups and the atoms that hold them, with the vacuum along +z. The slab is periodic in its plane, so two bonded atoms may be printed a cell apart. The minima and saddles are r²SCAN+rVV10's.", "the path's start": "C2 4.61 9.74 13.12; C3 7.69 9.74 13.12; Si19 6.15 8.88 12.51; C47 6.15 8.87 10.63; H231 6.15 7.47 13.02; N233 6.14 8.14 16.03; H234 6.15 7.59 15.18; H235 5.32 7.85 16.55; H236 6.94 7.84 16.57", "the saddle": "C2 4.57 9.77 13.13; C3 7.73 9.76 13.13; Si19 6.15 8.86 12.75; C47 6.15 8.87 10.73; H231 6.16 7.03 12.40; N233 6.15 7.88 14.44; H234 6.19 7.04 13.30; H235 5.30 7.88 14.99; H236 6.94 8.00 15.07", "the path's end": "C2 4.60 9.75 13.12; C3 7.70 9.75 13.12; Si19 6.15 8.87 12.58; C47 6.15 8.87 10.67; H231 4.37 4.57 13.67; N233 6.14 7.38 13.44; H234 4.01 4.76 14.29; H235 5.29 6.85 13.60; H236 6.96 6.81 13.55"}, "run_times": ["relaxations with the learned potential PET-MAD and D3(BJ) (232 atoms): 38 s on 8 vCPUs (Intel Xeon).", "search for the step's paths with the learned potential PET-MAD and D3(BJ) (236 atoms): 3,316 s on 16 vCPUs (AMD EPYC).", "r²SCAN+rVV10 relaxation in our DFT code, with the learned potential PET-MAD choosing the steps, 5 runs (232 to 236 atoms): 75 to 340 s each on 16 vCPUs (AMD EPYC, Intel Xeon).", "r²SCAN+rVV10 single point in our DFT code, with a search for lower electronic states, 8 runs (232 to 236 atoms): 121 to 272 s each on 16 vCPUs (AMD EPYC).", "r²SCAN+rVV10 relaxation of a molecule in our DFT code, with the learned potential PET-MAD choosing the steps, 2 runs (2 to 4 atoms): 12 s each on 8 vCPUs (AMD EPYC).", "r²SCAN+rVV10 single point of a molecule in our DFT code, with a search for lower electronic states, 2 runs (2 to 4 atoms): 13 to 31 s each on 8 vCPUs (AMD EPYC, Intel Xeon).", "r²SCAN+rVV10 search for saddles and their ends in our DFT code, with the learned potential PET-MAD choosing the steps (236 atoms): 995 s on 16 vCPUs (AMD EPYC).", "rev-vdW-DF2 single point of a molecule in our DFT code, with a search for lower electronic states, 2 runs (2 to 4 atoms): 9 to 10 s each on 8 vCPUs (AMD EPYC).", "RPBE single point of a molecule in our DFT code, with a search for lower electronic states, 2 runs (2 to 4 atoms): 6 to 11 s each on 8 vCPUs (AMD EPYC, Intel Xeon).", "HSE06-D3(BJ) single point of a molecule in our DFT code, with a search for lower electronic states, 2 runs (2 to 4 atoms): 9 to 11 s each on 8 vCPUs (AMD EPYC).", "ωB97M-V single point of a molecule in our DFT code, with a search for lower electronic states, 2 runs (2 to 4 atoms): 23 to 32 s each on 8 vCPUs (AMD EPYC).", "rev-vdW-DF2 single point in our DFT code, with a search for lower electronic states (232 atoms): 79 s on 16 vCPUs (AMD EPYC).", "RPBE single point in our DFT code, with a search for lower electronic states (232 atoms): 70 s on 16 vCPUs (AMD EPYC).", "HSE06-D3(BJ) single point in our DFT code, with a search for lower electronic states (232 atoms): 25 s on one H200.", "ωB97M-V single point in our DFT code, with a search for lower electronic states (232 atoms): 76 s on one H200.", "rev-vdW-DF2 single points on 4 structures in our DFT code, with a search for lower electronic states (236 atoms): 489 s on 16 vCPUs (AMD EPYC).", "RPBE single points on 4 structures in our DFT code, with a search for lower electronic states (236 atoms): 291 s on 16 vCPUs (AMD EPYC).", "HSE06-D3(BJ) single points on 4 structures in our DFT code, with a search for lower electronic states (236 atoms): 92 s on one H200.", "ωB97M-V single points on 4 structures in our DFT code, with a search for lower electronic states (236 atoms): 320 s on one H200.", "r²SCAN+rVV10 force constants by finite differences in our DFT code, 5 runs (232 to 236 atoms): 612 to 1,291 s each on 16 vCPUs (AMD EPYC).", "r²SCAN+rVV10 force constants by finite differences in our DFT code, 2 runs (2 to 4 atoms): 38 to 40 s each on 8 vCPUs (AMD EPYC, Intel Xeon).", "single points of a molecule or a capped cluster in HSE06-D3(BJ), ωB97M-V, r²SCAN+rVV10, in a triple-zeta basis, in our DFT code, 7 runs (2 to 18 atoms): 5 to 10 s each on 8 vCPUs (AMD EPYC, Intel Xeon).", "CCSD(T) of a molecule or a capped cluster in a triple-zeta basis, with MP2 in a quadruple-zeta one, in our DFT code, 7 runs (2 to 18 atoms): 5 to 163 s each on 8 vCPUs (AMD EPYC, Intel Xeon)."]}